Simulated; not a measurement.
{"series": "Grain boundaries in V (bcc): the misorientation of the (114) twin, on other planes through [1-10]", "what_changes": "the plane's inclination to (114)", "about": "These values are gathered from the members' own records, and the series may have further members that aren't given here. A pair of members is compared in the methods that have both. The methods disagree on it if two put it in opposite orders, each by more than any stated margin, and it's otherwise too close to tell if one is within that margin. Signs are counted likewise. A percentage is null where the mean size is within the margin. Agreement between methods doesn't show that they're right.", "quantities": [{"quantity": "the boundary's energy, in J/m²"}, {"quantity": "the work of separation, in J/m²"}, {"quantity": "the excess volume, in Å³/Å²", "methods_and_checks": ["DFT at 0 K in the DFT code, on the lowest form that a search with potentials found, but for any that was set aside. The parted faces keep the boundary's repeat, with no larger reconstruction, and may keep part of the boundary. This sort missed its lab check, of clean boundaries in metals. The median of three of our higher-energy boundaries stood for a polycrystal. The energies were measured hot, and ours are at 0 K. Works of separation are unchecked."]}]}